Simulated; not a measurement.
{"formula": "Fe2O3", "space_group": "R-3c", "property": "the elastic constants, and the bulk, shear and Young's moduli, in a hybrid", "method": {"name": "small strains in a hybrid, starting from the crystal as relaxed in r²SCAN0", "program": "dft", "run_in": "r²SCAN0", "as_run": ["The DFT code strained the relaxed crystal in r²SCAN0. Its stresses aren't corrected for its coarse k-mesh, since we make no such correction for a magnetic insulator."], "in_general": "The crystal is strained slightly along each independent direction, in the hybrid that relaxed it and its own magnetic order. Each cell's atoms are relaxed on a coarse k-mesh, and r²SCAN's change of stress on a fine one corrects for that, except in a magnetic or correlated insulator, or where a strain nearly closes r²SCAN's gap. The moduli are Hill's means at 0 K. The DFT code relaxes the crystal and each strained cell's atoms, and gives the stresses. Our own scripts combine them and fit the constants."}, "notes": ["The DFT code strained the relaxed crystal in r²SCAN0. Its stresses aren't corrected for its coarse k-mesh, since we make no such correction for a magnetic insulator."], "values": {"bulk_modulus_in_GPa": 238, "shear_modulus_in_GPa": 104, "Young's_modulus_in_GPa": 273}, "structure": {"cell": {"a": 5.012, "c": 13.678}, "sites": [["Fe", "12c", 0, 0, 0.1451], ["O", "18e", 0.3055, 0, 0.25]], "relaxed_in": "r²SCAN0", "starting_structure": "a measured one from the Crystallography Open Database"}, "notes_on_the_results": {"notes": ["Elastic constants in GPa (atoms relaxed under strains of about 1%, x along a and y in the plane of a and b): C₁₁ = 401, C₁₂ = 188, C₁₃ = 154, C₃₃ = 355, C₄₄ = 100, C₁₄ = 15.6.", "A polycrystal, by Hill's mean: bulk modulus 238 GPa, shear modulus 104 GPa, Young's modulus 273 GPa, Poisson's ratio 0.31."]}, "run_times": {"this_calculation": ["r²SCAN0 relaxation in a fixed cell for the elastic constants, 5 runs (10 atoms, 4×4×4 k-mesh, spin-polarised): from 30 s to 97 s (both of those: 4 steps) on 16 vCPUs, summing to 4.0 min."]}}